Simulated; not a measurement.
{"formula": "Sr3In2P4", "space_group": "Pnnm", "property": "Bader charges", "method": {"name": "r²SCAN+rVV10, with Bader's analysis of the density", "program": "our DFT code", "known_error": "In our tests on over 100 crystals, our DFT code's and VASP's mean charges of an element differed by 0.01 e in the median, and by about 0.3 e at most, in perchlorates, where our DFT code's match a calculation with all the electrons."}, "notes": ["Sites are numbered by element in the order of the structure's list, and are given only where an element's atoms differ by 0.05 e or more.", "A Bader charge is not an oxidation state: in a salt it's usually smaller, and in an alloy it also counts how the atoms share the space.", "Our own script averages the atoms' charges, and gives any maximum of the density on a bond between two like atoms of a non-metal or metalloid to those atoms."], "caution": "The crystal's structure or ground state is in some doubt; see the notes after the results.", "values": {"mean_charges_e": {"Sr": 1.44, "In": 0.8, "P": -1.48}, "charges_of_unlike_sites_e": {"P1": -1.45, "P2": -1.51}, "mean_basin_volumes_Å3": {"Sr": 19.5, "In": 21.4, "P": 34.5}}, "structure": {"cell": {"a": 6.848, "b": 16.292, "c": 4.297}, "sites": [["Sr", "2a", 0, 0, 0], ["Sr", "4g", 0.2882, 0.1985, 0], ["In", "4g", 0.1341, 0.4146, 0], ["P", "4g", 0.2388, 0.5676, 0], ["P", "4g", 0.2455, 0.8339, 0]], "relaxed_in": "r²SCAN+rVV10", "starting_structure": "a calculated one from the Materials Project"}, "ground_state": {"method": "r²SCAN+rVV10", "program": "our DFT code", "energy_above_hull_meV_per_atom": 0, "magnetic_order": "none"}, "notes_on_the_results": {"notes": ["The remaining notes are on the crystal's structure and ground state.", "Learned potentials relaxed some other structures of this formula and put them higher, and DFT didn't calculate them, so one may still be lower.", "At its size, the gap in r²SCAN+rVV10 is typically 20 to 40% too narrow, by our tests, and can be under half the real one."]}, "run_times": {"this_property": ["Our DFT code, r²SCAN+rVV10 single point with Bader charges (18 atoms, 84 k-points): 16 s on 16 vCPUs (AMD EPYC)."]}}